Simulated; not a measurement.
{"formula": "MnV3Se8", "space_group": "P6_3mc", "property": "magnetic ground state among collinear orders", "method": {"name": "r²SCAN", "program": "dft", "known_error": "On metals of V to Ni other than oxides and halides in our tests, it told rightly whether a magnet has a net moment or is an antiferromagnet in 82 of 96, made strong magnets' net moments 14% too large on average, and gave moments to 13 of 22 that have no magnetic order. Its competing phases and elements may have used any of our builds. Put on one zero, their energies agreed within 0.13 meV per atom in nine of ten, but about one magnetic run in fifty ended in another state."}, "notes": ["The moments are spins alone, and a site's is that within a sphere whose radius is about 0.4 of its atom's shortest bond.", "A label such as Se1 counts that element's sites, in the structure's order.", "The polarisation is averaged over about 0.1 eV.", "Moments that are too large can reverse the polarisation's sign, as they do in iron.", "In our tests r²SCAN made most magnetic metals' net moments too large, a few by over half. A weak moment can be several times too large, and even a large one may not be real.", "Without a U, r²SCAN can turn an insulating sulfide or selenide with moments into a metal, as r²SCAN did GaV₄S₈ in our tests, though most such metals had no gap in HSE06 either."], "caution": "Some of these results are doubtful; see the notes after them.", "values": {"magnetic_order": "ferromagnetic", "kind_of_order_is_decided_in_this_method": true, "net_moment_μB_per_formula_unit": 6.09, "magnetisation_T": 0.28, "site_moments_μB": {"Mn": 3.43, "V": 1.36, "Se1": -0.18, "Se2": -0.13, "Se3": -0.26, "Se4": -0.19}, "list_of_orders": [{"order": "parallel spins", "energy_meV_per_magnetic_atom": 0}, {"order": "spins opposed in none of the Mn–V pairs at 3.66 Å, none of the V–V pairs at 3.91 Å and all of the Mn–V pairs at 4.48 Å", "energy_meV_per_magnetic_atom": 39}, {"order": "spins opposed in none of the Mn–V pairs at 3.66 Å, 2/3 of the V–V pairs at 3.91 Å and 1/3 of the Mn–V pairs at 4.48 Å", "energy_meV_per_magnetic_atom": 45}, {"order": "Mn opposed to V (spins opposed in all of the Mn–V pairs at 3.66 Å, none of the V–V pairs at 3.91 Å and all of the Mn–V pairs at 4.48 Å)", "energy_meV_per_magnetic_atom": 61}]}, "structure": {"cell": {"a": 7.095, "c": 11.785}, "sites": [["Mn", "2b", "1/3", "2/3", 0], ["V", "6c", 0.1839, 0.8161, 0.2683], ["Se", "2a", 0, 0, 0.162], ["Se", "2b", "1/3", "2/3", 0.4049], ["Se", "6c", 0.1678, 0.8322, 0.8744], ["Se", "6c", 0.492, 0.508, 0.1321]], "relaxed_in": "r²SCAN", "starting_structure": "a calculated one from the Alexandria database"}, "ground_state": {"method": "r²SCAN", "program": "dft", "energy_above_hull_meV_per_atom": 57}, "notes_on_the_results": {"notes": ["By their coarse meshes of k-points, the list's energies can be several meV off.", "This is the lowest state found from ten collinear starts. The list's distances and energies, per Mn or V atom, are from rougher runs with fewer k-points, on the structure relaxed from parallel spins. With the two compared states relaxed and with the full k-points, the best other state lies 34 meV per Mn or V atom higher. The list leaves out further states, from +48 up.", "It isn't a half-metal: the minority spin has a gap of 0.81 eV, but the Fermi level lies 0.22 eV below it."]}}